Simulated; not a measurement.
{"formula": "Ce3Al", "space_group": "P6_3/mmc", "property": "sound speeds, the Debye temperature, and rough estimates of the thermal conductivity", "method": {"name": "Christoffel's equation for sound, starting from the crystal as relaxed in r²SCAN+D3", "program": "dft", "in_general": "The elastic constants, from strained cells in the ground state's own method, give the speeds and the Debye temperature. Cahill's model gives the conductivity of a glass, and Slack's formula a rough one for the crystal, with no scattering calculated and the anharmonicity guessed from Poisson's ratio. In our test on 51 measured crystals, with r²SCAN's elastic constants, Slack's was typically off by a factor of 2.6, either way. The ground state's own program gives the stresses. Our own scripts fit the elastic constants to them, and apply the published formulas."}, "structure": {"cell": {"a": 6.697, "c": 5.265}, "sites": [["Ce", "6h", 0.817, 0.634, 0.25], ["Al", "2c", "1/3", "2/3", 0.25]], "relaxed_in": "r²SCAN+D3", "starting_structure": "a measured one from the Crystallography Open Database"}, "values": {"longitudinal_sound_speed_of_a_polycrystal_in_km/s": null, "shear_sound_speed_of_a_polycrystal_in_km/s": null, "Debye_mean_of_the_sound_speeds_in_km/s": null, "highest_sound_speed_in_any_direction_in_km/s": null, "lowest_sound_speed_in_any_direction_in_km/s": null, "acoustic_impedance_of_a_polycrystal_in_MRayl": null, "Debye_temperature_from_the_elastic_constants_in_K": null, "least_lattice_thermal_conductivity_at_300_K_by_Cahill's_model_in_W/(m_K)": null, "lattice_thermal_conductivity_at_300_K_by_Slack's_formula_in_W/(m_K)": null}, "notes_on_the_results": {"notes": ["Sound, from the elastic constants by the DFT code's r²SCAN+D3: not settled. A strain moves atoms by up to 0.13 Å, and the stresses aren't linear in the strain, so they give no reliable elastic constants. An equal strain along every axis, which keeps the symmetry, gives a bulk modulus of 42.1 GPa, where the fitted constants give 37.9 for that strain."]}, "run_times": {"this_calculation": ["r²SCAN+D3 relaxation in a fixed cell for the elastic constants, 11 runs (16 atoms, 700 k-points, spin-polarised): from 3.3 min (2 steps) to 75 min (16 steps) on 16 vCPUs, summing to 3.6 h.", "r²SCAN+D3 single point for the elastic constants (16 atoms, 700 k-points, spin-polarised): 2.0 min on 16 vCPUs (AMD EPYC).", "Together these used 59 vCPU-hours."]}}